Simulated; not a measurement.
{"formula": "Na5VO5", "space_group": "Pbcm", "property": "effective masses", "method": {"name": "r²SCAN without spin–orbit coupling or phonons, as the bare bands' conductivity masses, averaged over each edge's carriers at 300 K", "program": "The DFT code and BoltzTraP2 26.3.1"}, "notes": ["A carrier's mass is the harmonic mean over directions.", "The distance to the next band is the least at one k-point, among the states within 0.1 eV of the edge.", "A density-of-states mass gives the effective density of states at 300 K, and can lie under the conductivity mass where a band isn't parabolic.", "Values are capped at 50 mₑ. A heavier mass is only rough, and the interpolation's noise can make it far too light.", "Coordinates of k are in the reciprocal axes of the conventional cell.", "The remaining notes are on the crystal's structure and ground state.", "In our tests on thirteen oxides of pentavalent V, the gap in r²SCAN was from 13% narrower than the measured one to 30% wider, and more often wider."], "caution": "Some of these results are doubtful; see the notes after them.", "values": {"electron_mass_mₑ": 12, "electron_masses_by_direction_mₑ": {"along c": 9.1, "along a": 10, "along b": 26}, "electron_density_of_states_mass_mₑ": 16, "effective_density_of_conduction_states_at_300_K_per_cm3": 1.5e+21, "conduction_bottom_at": "zone-boundary point k = (0.5, 0, 0.5)", "distance_to_the_next_conduction_band_eV": 0.0, "hole_mass_mₑ": 43, "hole_masses_by_direction_mₑ": {"along c": 25, "along a": "over 50", "along b": "over 50"}, "hole_density_of_states_mass_mₑ": 22, "effective_density_of_valence_states_at_300_K_per_cm3": 2.5e+21, "valence_top_at": "zone-boundary point k = (0.5, 0, 0)", "distance_to_the_next_valence_band_eV": 0.0}, "structure": {"cell": {"a": 5.742, "b": 15.951, "c": 6.564}, "sites": [["Na", "4c", 0.0209, 0.25, 0], ["Na", "4d", 0.1754, 0.0839, 0.25], ["Na", "4d", 0.5061, 0.2307, 0.25], ["Na", "8e", 0.2805, 0.5814, 0.0145], ["V", "4d", 0.2877, 0.4071, 0.25], ["O", "4d", -0.0089, 0.9461, 0.25], ["O", "4d", 0.1404, 0.6726, 0.25], ["O", "4d", 0.4812, 0.4887, 0.25], ["O", "8e", 0.3448, 0.1532, 0.5391]], "relaxed_in": "r²SCAN", "starting_structure": "a calculated one from the Materials Project"}, "ground_state": {"method": "r²SCAN", "program": "dft", "energy_above_hull_meV_per_atom": 0, "magnetic_order": "none"}, "notes_on_the_results": {"notes": ["Two bands meet at the conduction bottom, to within 5 meV.", "Holes, whose edge lies at the zone-boundary point k = (0.5, 0, 0): 25.1 mₑ along c, 51 along a and 94 along b, with a harmonic mean of 42.8. Their density-of-states mass, with all bands and valleys, is 21.6 mₑ. At the edge's own wavevector, the next band lies 0.01 eV lower. Among the states within 0.1 eV of the edge, that vertical distance falls to zero.", "A check of the slopes at some points suggests that the interpolation makes the holes about 8% too heavy.", "The remaining notes are on the crystal's structure and ground state.", "Learned potentials relaxed some other structures of this formula and put them higher, and DFT didn't calculate them, so one may still be lower."], "on_the_method": {"known_error": "We have no test on bands as narrow as its electrons' and holes', whose masses depend strongly on the functional, and whose real carriers often hop as small polarons."}}, "run_times": {"this_property": ["r²SCAN single point with band energies, 5 runs (44 atoms, 18 k-points): from 11 s (bands at 9 k-points) to 1.8 min (bands at 320 k-points) on 16 vCPUs (AMD EPYC), summing to 4.7 min.", "r²SCAN single point with band energies (44 atoms, 18 k-points, bands at 1 k-point): 21 s on 4 vCPUs (AMD EPYC).", "BoltzTraP2, band interpolation and Boltzmann transport (44 atoms, 21 bands, 139 irreducible k-points): 5 s on 4 vCPUs (AMD EPYC).", "Together these used 77 vCPU-minutes."]}}